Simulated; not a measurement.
{"formula": "CuFeRhS4", "space_group": "P4_122", "property": "band gap", "method": {"name": "HSE06, without phonons or spin–orbit coupling", "program": "dft", "known_error": "In our tests on 44 magnetic insulators of 3d metals, HSE06 missed the measured gap, mostly an edge of absorption, by 0.7 eV on average, and was usually too wide."}, "notes": ["HSE06 can open a false gap in a magnetic chalcogenide, pnictide or intermetallic compound of V, Cr, Fe, Co or Ni that is really a metal, or make a real gap far too wide: in one of our tests three times the measured one.", "The remaining notes are on the crystal's structure and ground state.", "r²SCAN's large moments can open a gap in a chalcogenide or pnictide of Fe, Co or Ni that is really a metal, as FeSe is, though a real gap may also be over twice as wide.", "r²SCAN can choose the wrong magnetic order, or give one to a crystal that really has none."], "structure": {"cell": {"a": 6.868, "c": 9.714}, "sites": [["Cu", "4c", 0.2533, 0.2533, 0.375], ["Fe", "4a", 0, 0.2478, 0], ["Rh", "4b", 0.5, 0.2434, 0], ["S", "8d", 0.0126, 0.2439, 0.7625], ["S", "8d", 0.246, 0.476, 0.9928]], "relaxed_in": "r²SCAN", "starting_structure": "a calculated one from the Open Quantum Materials Database"}, "values": {"band_gap_eV": 0.19, "gap_type": "indirect", "valence_top_at": "Γ", "conduction_bottom_at": "M", "least_direct_gap_eV": 0.5, "least_direct_gap_at": "Γ"}, "ground_state": {"method": "r²SCAN", "program": "dft", "energy_above_hull_meV_per_atom": 31, "band_gap_eV": 0.11, "magnetic_order": "antiferromagnetic"}, "run_times": {"this_property": ["HSE06 single point with band energies, 3 runs (28 atoms, 3×3×3 k-mesh, spin-polarised): from 2.7 min (bands at 7 k-points) to 4.2 min (bands at 5 k-points) on 32 vCPUs (Intel Xeon), summing to 10 min.", "PBEsol+U single point, 6 runs (28 atoms, 8 k-points, spin-polarised): 28 to 64 s each on 4 vCPUs (Intel Xeon), summing to 4.6 min.", "PBEsol+U search for the lowest filling of the orbitals (28 atoms, 8 k-points, spin-polarised, light settings): 4.3 min on 4 vCPUs (Intel Xeon).", "Together these used 6.1 vCPU-hours."]}}